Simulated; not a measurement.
{"formula": "AgGaAl4", "space_group": "P2/c", "property": "electric field gradients and quadrupole couplings", "method": {"name": "r²SCAN", "program": "dft", "known_error": "In our tests on 74 crystals, 83 quadrupole couplings of various elements lay typically 10% from the measured ones, and within 25% four times in five, though small ones can be far off."}, "notes": ["The gradients are for atoms at rest. Vzz is the tensor's principal value of largest size. A coupling is the size of eQVzz/h, for the isotope's tabulated quadrupole moment Q (Stone, IAEA, INDC(NDS)-0833, 2021). A site's number counts its element's sites in the structure's order."], "caution": "Some of these results are doubtful; see the notes after them.", "structure": {"cell": {"a": 6.642, "b": 4.855, "c": 6.25, "beta": 97.31}, "sites": [["Ag", "2e", 0, 0.1078, 0.25], ["Ga", "2f", 0.5, 0.3858, 0.25], ["Al", "4g", 0.1681, 0.3904, 0.9148], ["Al", "4g", 0.3344, 0.1149, 0.5825]], "relaxed_in": "r²SCAN", "starting_structure": "a calculated one from the Alexandria database"}, "values": {"sites": {"Ag": {"Vzz_1e21_V_per_m2": 2.42, "asymmetry": 0.62}, "Ga": {"Vzz_1e21_V_per_m2": 0.75, "asymmetry": 0.93, "isotope": "69Ga", "quadrupole_coupling_size_MHz": 3.08, "highest_NQR_line_MHz": 1.75}, "Al1": {"Vzz_1e21_V_per_m2": -0.88, "asymmetry": 0.65, "Vzz_axis": "at 89° to its shortest bond (to Ga)", "isotope": "27Al", "quadrupole_coupling_size_MHz": 3.12, "highest_NQR_line_MHz": 0.876}, "Al2": {"Vzz_1e21_V_per_m2": -0.46, "asymmetry": 0.68, "Vzz_axis": "at 38° to its shortest bond (to Al)", "isotope": "27Al", "quadrupole_coupling_size_MHz": 1.62, "highest_NQR_line_MHz": 0.454}}}, "ground_state": {"method": "r²SCAN", "program": "dft", "energy_above_hull_meV_per_atom": 104, "magnetic_order": "none"}, "notes_on_the_results": {"notes": ["At Al2, a coarser mesh of k-points changes the gradient by 9%.", "By Löwdin's projections, Al1's p orbital along the axis of Vzz holds 0.77 electrons, and the two across it 0.70 each on average; Al2's p orbital along the axis of Vzz holds 0.68 electrons, and the two across it 0.70 each on average. These counts move charge from anions to cations, so they compare only between sites with like neighbours, and to about 0.03 electron. In our tests an imbalance of under 0.2 electron followed the gradient poorly.", "At Ag and Ga, a coarser mesh of k-points may change the gradient by up to a quarter, or by 0.04 × 10²¹ V/m² where it is small.", "Where the asymmetry is near 1, Vzz's sign and axis say little."]}, "run_times": {"this_property": ["r²SCAN single point with electric field gradients, 2 runs (12 atoms): 12 s (432 k-points) and 18 s (960 k-points) on 16 vCPUs (Intel Xeon).", "r²SCAN single point (12 atoms, 432 k-points): 18 s on 16 vCPUs (Intel Xeon).", "Together these used 13 vCPU-minutes."]}}